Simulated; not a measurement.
{"formula": "BaPd2Pt", "space_group": "R-3m", "property": "Bader charges", "method": {"name": "r²SCAN, with Bader's analysis of the density", "program": "our DFT code", "known_error": "In our tests on over 100 crystals, our DFT code's and VASP's mean charges of an element differed by 0.01 e in the median, and by about 0.3 e at most, in perchlorates, where our DFT code's match a calculation with all the electrons."}, "notes": ["Sites are numbered by element in the order of the structure's list, and are given only where an element's atoms differ by 0.05 e or more.", "A Bader charge is not an oxidation state: in a salt it's usually smaller, and in an alloy it also counts how the atoms share the space.", "Our own script averages the atoms' charges, and gives any maximum of the density on a bond between two like atoms of a non-metal or metalloid to those atoms.", "Electrons between the atoms, as in an electride, count as an atom's unless the density has a maximum there.", "The values leave out spin–orbit coupling."], "values": {"mean_charges_e": {"Ba": 1.24, "Pd": -0.33, "Pt": -0.59}, "charges_of_unlike_sites_e": {"Ba1": 1.31, "Ba2": 1.21, "Pt1": -0.83, "Pt2": -0.47}, "mean_basin_volumes_Å3": {"Ba": 22.9, "Pd": 18.9, "Pt": 20.9}}, "structure": {"cell": {"a": 5.645, "c": 26.652}, "sites": [["Ba", "3a", 0, 0, 0], ["Ba", "6c", 0, 0, 0.1393], ["Pd", "18h", 0.1669, 0.8331, 0.4144], ["Pt", "3b", 0, 0, 0.5], ["Pt", "6c", 0, 0, 0.332]], "relaxed_in": "r²SCAN", "starting_structure": "a calculated one from the Alexandria database"}, "ground_state": {"method": "r²SCAN", "program": "our DFT code", "energy_above_hull_meV_per_atom": 50, "magnetic_order": "none"}, "run_times": {"this_property": ["Our DFT code, r²SCAN single point with Bader charges (12 atoms, 392 k-points): 56 s on 4 vCPUs (Intel Xeon)."]}}